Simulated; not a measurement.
{"material": "R-3c AlF₃(10-14) on Fm-3m Rh(111)", "what": "A dielectric film's permittivity, and the inverse capacitance of its ideal interface, calculated in r²SCAN+rVV10", "check_against_measurements": "The interface capacitance from this method failed its check against measurements, so it is only an ideal, abrupt interface's and shouldn't be taken for a real device's. On six measured capacitors it did worse than guessing, being about 60 m²/F too low for two of amorphous Al₂O₃, for which sapphire stood in, and from 7 too low to 9 too high for the others. The permittivities were far better than guessing, but also missed the bars that were set beforehand: the static one through a few crystals with soft modes, and the electronic one narrowly.", "cell": {"method": "Both lattices are from r²SCAN+rVV10 in VASP, and the electrode is strained to fit the film. This is the pair's smallest fit, whose faces needn't be those that would grow. The learned potential PET-MAD, with D3's dispersion, relaxed 32 placings and chose the endings and how the two lie. r²SCAN+rVV10 in our DFT code then relaxed the stack to 0.01 eV/Å, within any symmetry that it nearly had, and with the electrode's last 3 Å held where that potential left it. The DFT runs have no spin. It wasn't searched for unstable modes, and nothing tests whether the two would react.", "film": {"bulk_lattice_lengths_A": [4.795, 4.795, 12.48], "atoms": 144, "thickness_between_outer_atoms_A": 22.1, "plane_at_the_interface_before_relaxing": "4 F"}, "electrode": {"bulk_lattice_lengths_A": [3.795, 3.795, 3.795], "atoms": 50, "thickness_between_outer_atoms_A": 8.5, "plane_at_the_interface_before_relaxing": "10 Rh", "strain_in_the_plane": "+3.2% and +3.2%"}, "shortest_distance_across": "2.17 Å, from the electrode's Rh to the film's F"}, "definitions": "The permittivity is along the film's normal. For a film of thickness t, 1/C per area is t/(ε ε₀) plus this one interface's inverse capacitance, and a capacitor's other interface adds its own. t counts from where the film would begin if all its atoms had the density of its middle, and each Å by which that plane is moved into the film adds 11.29/ε m²/F. A negative value only means that the film acts thinner than t. The added oxide thickness is the same quantity in Å of SiO₂. The electrode's imperfect screening is included. A small part of that, the Fermi level's rise within its bands, was worked out from its levels outside the program. Here t counts from 1.65 Å above the electrode's highest atom. Our DFT code's own output counts t from the input's dielectric_boundary, midway between the two sides, and lacks that small part, so it prints another value.", "with_relaxed_ions": {"method": "r²SCAN+rVV10, on 6×2 k-points with 0.15 eV of Gaussian smearing. A charged sheet over the film draws in 3×10¹² electrons per cm², and the values come from a straight line through the potential's change in the film. The ions relax in its field, at 0 K, with the film free along its normal and in shear but clamped in its plane. Constant forces cancel those that the first relaxation left.", "program": "Our DFT code (PAW, 500 eV)", "known_error": "The permittivity was a median of 4% from measurements at room temperature, on 39 crystals, but four of the five measured above 30 came out 18 to 110% too high. The inverse capacitance failed its check, and in trials on about 40 stacks a thicker film, a tighter relaxation or an electrode's finer k-mesh moved it by up to 0.8 m²/F, but for one that then fell into another structure.", "warnings": ["Some of these results are doubtful; see the notes after them."], "errors_from_the_lines_bend_and_any_leak_alone": {"permittivity": 0.07, "inverse_capacitance_m2_per_F": 0.4}, "static_permittivity": 5.0, "inverse_interface_capacitance_m2_per_F": -7.3, "added_oxide_thickness_A": -2.5, "notes_on_the_results": {"warnings": ["The gate stack's results may be inaccurate because the permittivity varies by 1.4% near the middle of the film. Use a thicker film of one material.", "Relaxing the ions changes the inverse capacitance by 7 m²/F. So large a step can come from a soft shift of the whole film, which depends on this cell's own bonding."]}}, "with_frozen_ions": {"method": "r²SCAN+rVV10, on 6×2 k-points with 0.15 eV of Gaussian smearing. A charged sheet over the film draws in 3×10¹² electrons per cm², and the values come from a straight line through the potential's change in the film. The ions are frozen.", "program": "Our DFT code (PAW, 500 eV)", "known_error": "The permittivity was 5% too high on average, against 36 measured crystals. This inverse capacitance wasn't compared with measurements. A k-mesh twice as fine moved it by up to 0.3 m²/F on ten electrodes. VASP repeated it within 0.5 on five of the six stacks that had a value in both codes.", "errors_from_the_lines_bend_and_any_leak_alone": {"permittivity": 0.002, "inverse_capacitance_m2_per_F": 0.06}, "electronic_permittivity": 1.99, "inverse_interface_capacitance_m2_per_F": -0.3, "added_oxide_thickness_A": -0.1}, "bulk_crystal": {"method": "The dielectric response of the film's bulk crystal in r²SCAN+rVV10, along the film's normal, at 0 K and in a fixed cell", "program": "our DFT code", "known_error": "Against measurements, the electronic value was 5% too high on average (41 crystals). The static one was a median of 5% off (43), but up to 60% too high where a mode is soft, and over three times too high in rutile.", "pressure_at_this_lattice_GPa": 0.3, "static_permittivity": 4.94, "electronic_permittivity": 1.98}, "structure": {"about": "As relaxed above. The first 144 atoms are the film's.", "cell_in_the_plane_A": [[4.795, 0.0], [0.0, 13.851]], "symbols": "F F Al Al F F F F F F Al Al F F F F F F Al Al F F F F F F Al Al F F F F F F Al Al F F F F F F Al Al F F F F F F Al Al F F F F F F Al Al F F F F F F Al Al F F F F F F Al Al F F F F F F Al Al F F F F F F Al Al F F F F F F Al Al F F F F F F Al Al F F F F F F Al Al F F F F F F Al Al F F F F F F Al Al F F F F F F Al Al F F F F Rh Rh Rh Rh Rh Rh Rh Rh Rh Rh Rh Rh Rh Rh Rh Rh Rh Rh Rh Rh Rh Rh Rh Rh Rh Rh Rh Rh Rh Rh Rh Rh Rh Rh Rh Rh Rh Rh Rh Rh Rh Rh Rh Rh Rh Rh Rh Rh Rh Rh", "positions_A": "0.85 1.63 38.69; 3.86 5.09 38.69; 4.69 4.84 37.29; 0.03 1.37 37.29; 0.46 6.55 37.22; 4.26 3.09 37.22; 3.29 0.95 36.45; 1.43 4.41 36.45; 3.76 5.13 35.81; 0.95 1.66 35.82; 2.39 1.20 34.88; 2.32 4.66 34.88; 2.86 2.94 34.86; 1.86 6.40 34.86; 0.87 4.24 33.92; 3.85 0.78 33.92; 1.45 1.45 33.36; 3.27 4.92 33.35; 4.74 4.50 32.39; 4.77 1.04 32.40; 0.45 6.23 32.39; 4.27 2.76 32.40; 3.32 0.62 31.41; 1.40 4.09 31.41; 3.80 4.76 30.88; 0.91 1.30 30.88; 2.36 0.89 29.90; 2.36 4.35 29.90; 2.85 2.62 29.90; 1.87 6.08 29.90; 0.91 3.94 28.91; 3.81 0.47 28.92; 1.41 1.15 28.40; 3.31 4.61 28.39; 4.76 4.20 27.40; 4.75 0.74 27.41; 0.46 5.93 27.40; 4.27 2.47 27.41; 3.30 0.33 26.43; 1.41 3.79 26.41; 3.81 4.47 25.90; 0.91 1.01 25.90; 2.35 0.59 24.92; 2.37 4.06 24.90; 2.85 2.32 24.91; 1.88 5.79 24.89; 0.92 3.64 23.92; 3.80 0.18 23.95; 1.40 0.85 23.41; 3.33 4.32 23.40; 4.78 3.91 22.41; 4.73 0.44 22.44; 0.46 5.64 22.39; 4.27 2.18 22.42; 3.30 6.96 21.39; 1.46 3.50 21.45; 3.85 4.16 20.89; 0.86 0.71 20.91; 2.31 0.28 19.96; 2.41 3.75 19.92; 2.85 1.99 19.92; 1.90 5.47 19.87; 0.92 3.31 19.04; 3.86 6.82 18.95; 1.38 0.50 18.40; 3.35 3.97 18.36; 0.07 3.53 17.49; 4.64 13.94 17.56; 0.51 5.27 17.39; 4.26 1.84 17.49; 3.23 6.43 16.63; 1.44 3.02 16.57; 0.86 8.56 38.68; 3.86 12.02 38.69; 4.69 11.76 37.29; 0.03 8.30 37.29; 0.46 13.48 37.22; 4.26 10.01 37.22; 3.29 7.88 36.44; 1.43 11.34 36.45; 3.76 12.05 35.81; 0.95 8.59 35.81; 2.40 8.12 34.87; 2.32 11.59 34.88; 2.86 9.87 34.86; 1.86 13.33 34.86; 0.87 11.17 33.92; 3.85 7.70 33.92; 1.45 8.38 33.35; 3.27 11.84 33.35; 4.74 11.43 32.39; 4.78 7.96 32.39; 0.45 13.15 32.40; 4.27 9.69 32.39; 3.32 7.55 31.40; 1.40 11.01 31.41; 3.80 11.69 30.88; 0.92 8.22 30.88; 2.37 7.81 29.89; 2.35 11.27 29.90; 2.85 9.54 29.90; 1.87 13.01 29.90; 0.91 10.86 28.91; 3.81 7.40 28.90; 1.41 8.08 28.39; 3.30 11.54 28.39; 4.75 11.13 27.40; 4.76 7.66 27.39; 0.45 12.86 27.41; 4.27 9.40 27.40; 3.32 7.25 26.39; 1.41 10.71 26.42; 3.80 11.39 25.90; 0.92 7.93 25.89; 2.36 7.52 24.88; 2.36 10.98 24.91; 2.85 9.25 24.89; 1.86 12.71 24.91; 0.90 10.57 23.93; 3.80 7.11 23.89; 1.40 7.78 23.38; 3.31 11.24 23.40; 4.76 10.83 22.42; 4.76 7.37 22.37; 0.44 12.57 22.41; 4.27 9.10 22.38; 3.25 13.88 21.49; 1.44 10.42 21.47; 3.82 11.10 20.90; 0.92 7.62 20.86; 2.36 7.21 19.85; 2.36 10.67 19.94; 2.85 8.95 19.89; 1.84 12.39 19.94; 0.85 10.24 19.06; 3.81 13.67 19.09; 1.39 7.46 18.32; 3.28 10.92 18.38; 0.00 10.46 17.53; 4.71 7.00 17.34; 0.39 12.23 17.42; 4.20 8.78 17.37; 3.25 13.63 16.61; 1.41 10.09 16.63; 0.21 8.81 6.00; 3.41 8.81 8.09; 4.21 10.19 10.22; 0.21 8.81 12.39; 3.40 8.83 14.46; 0.21 11.58 6.00; 3.41 11.58 8.09; 4.20 12.98 10.23; 0.21 11.56 12.38; 3.41 11.55 14.45; 2.61 10.20 6.00; 1.01 10.20 8.09; 1.80 11.58 10.23; 2.61 10.19 12.36; 1.01 10.19 14.48; 0.21 0.50 6.00; 3.41 0.50 8.09; 4.21 1.88 10.24; 0.22 0.53 12.41; 3.40 0.47 14.48; 2.61 12.97 6.00; 1.01 12.97 8.09; 1.81 0.50 10.23; 2.61 12.96 12.35; 1.00 12.97 14.45; 0.21 3.27 6.00; 3.41 3.27 8.09; 4.21 4.66 10.24; 0.20 3.28 12.38; 3.44 3.29 14.47; 2.61 1.89 6.00; 1.01 1.89 8.09; 1.80 3.27 10.23; 2.62 1.87 12.39; 0.99 1.87 14.50; 0.21 6.04 6.00; 3.41 6.04 8.09; 4.21 7.42 10.23; 0.20 6.05 12.40; 3.38 6.06 14.50; 2.61 4.66 6.00; 1.01 4.66 8.09; 1.81 6.04 10.23; 2.61 4.67 12.39; 0.98 4.68 14.47; 2.61 7.43 6.00; 1.01 7.43 8.09; 1.81 8.82 10.23; 2.60 7.43 12.37; 0.96 7.42 14.52"}, "run_times": ["structure search with the learned potential PET-MAD and D3 (194 atoms): 1,036 s on 16 vCPUs (AMD EPYC).", "r²SCAN+rVV10 relaxation of the stack in our DFT code (194 atoms): 692 s on 32 vCPUs (AMD EPYC).", "r²SCAN+rVV10 gating of the stack with frozen ions in our DFT code (194 atoms): 588 s on 32 vCPUs (AMD EPYC).", "r²SCAN+rVV10 gating of the stack with relaxed ions in our DFT code (194 atoms): 2,938 s on 60 vCPUs (Intel Xeon).", "r²SCAN+rVV10 dielectric response of the bulk crystal in our DFT code (8 atoms): 24 s on 16 vCPUs (AMD EPYC)."]}